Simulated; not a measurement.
{"series": "Capture at the levels of Si_Ga–F_i in crystalline InGaZnO₄, with Ga and Zn ordered in rows", "what_changes": "the charge", "about": "These values are gathered from the members' own records, and the series may have further members that aren't given here. A pair of members is compared in the methods that have both. The methods disagree on it if two put it in opposite orders, each by more than any stated margin, and it's otherwise too close to tell if one is within that margin. Signs are counted likewise. A percentage is null where the mean size is within the margin. Agreement between methods doesn't show that they're right.", "quantities": [{"quantity": "the level above the valence band, in eV", "methods_and_checks": ["DFT, in supercells of 120 to 224 sites, with the screened hybrid HSE06, r²SCAN with 1/ε∞ of exact exchange (DD-r²SCAN), the middle-range hybrid HISS and plain r²SCAN. Each has its own band edges and its own curves, along the line between the two charges' minima. A small v is a vacancy. HSE06's levels passed their lab check, missing 55 measured ones, mostly in Si, Ge and GaN, by 0.13 eV on average (10% of the gap), while HISS's and r²SCAN's failed it. HSE06's differences within a host missed by 0.14 eV, nearly their own mean size, its only three in oxides were about 0.4 eV too shallow, and no gate oxide or silicon nitride was checked."], "members": [{"member": "(+2/+1)", "note": "Its own record has further notes. The search for starts, in HSE06 or r²SCAN, met a state well under its own lowest Si_Ga–F_i(+2), at this charge or another, in which the host had rearranged further or another defect had formed. That state wasn't taken as a start. The search for starts, in HSE06 or r²SCAN, met a state well under its own lowest Si_Ga–F_i(+1), at this charge or another, in which the host had rearranged further or another defect had formed. That state wasn't taken as a start.", "HSE06": 0.16, "DD-r²SCAN": 0.8, "HISS": 0.64}, {"member": "(+1/0)", "note": "Its own record has further notes. It's outside the gap in r²SCAN. The search for starts, in HSE06 or r²SCAN, met a state well under its own lowest Si_Ga–F_i(+1), at this charge or another, in which the host had rearranged further or another defect had formed. That state wasn't taken as a start. The search for starts, in HSE06 or r²SCAN, met a state well under its own lowest Si_Ga–F_i(0), at this charge or another, in which the host had rearranged further or another defect had formed. That state wasn't taken as a start.", "HSE06": 0.63, "DD-r²SCAN": 1.34, "HISS": 1.25, "r²SCAN": -0.13}], "agreement": {"margin": 0.03, "all methods": {"on_each_pair's_order": {"disagree": 0}}, "DD-r²SCAN against HSE06": {"on_each_member's_sign": {"disagree": 0}, "on_each_pair's_order": {"disagree": 0}, "mean_difference": 0.675, "mean_absolute_difference_as_percent_of_the_mean_size": 170.9, "mean_absolute_difference_in_changes_between_members_as_percent_of_their_mean_size": 14.9}, "HISS against HSE06": {"on_each_member's_sign": {"disagree": 0}, "on_each_pair's_order": {"disagree": 0}, "mean_difference": 0.55, "mean_absolute_difference_as_percent_of_the_mean_size": 139.2, "mean_absolute_difference_in_changes_between_members_as_percent_of_their_mean_size": 29.8}}}, {"quantity": "the mean of the two charges' relaxation energies, in eV", "methods_and_checks": ["DFT, in supercells of 120 to 224 sites, with the screened hybrid HSE06, r²SCAN with 1/ε∞ of exact exchange (DD-r²SCAN), the middle-range hybrid HISS and plain r²SCAN. Each has its own band edges and its own curves, along the line between the two charges' minima. A small v is a vacancy. These missed their lab check: 20 in HSE06, mostly in GaN, were too large by 0.17 eV on average (53% of their mean), as an offset and not a factor, though changes within a host were good to 28%."], "members": [{"member": "(+2/+1)", "note": "Its own record has further notes. HSE06's rests on an extended curve.", "HSE06": 1.16, "DD-r²SCAN": 1.28, "HISS": 1.35}, {"member": "(+1/0)", "note": "Its own record has further notes. HSE06's and r²SCAN's rest on an extended curve.", "HSE06": 1.56, "DD-r²SCAN": 1.68, "HISS": 1.81, "r²SCAN": 0.99}], "agreement": {"margin": 0.03, "all methods": {"on_each_member's_sign": {"disagree": 0}, "on_each_pair's_order": {"disagree": 0}}, "DD-r²SCAN against HSE06": {"on_each_member's_sign": {"disagree": 0}, "on_each_pair's_order": {"disagree": 0}, "mean_difference": 0.12, "mean_absolute_difference_as_percent_of_the_mean_size": 8.8, "mean_absolute_difference_in_changes_between_members_as_percent_of_their_mean_size": 0.0}, "HISS against HSE06": {"on_each_member's_sign": {"disagree": 0}, "on_each_pair's_order": {"disagree": 0}, "mean_absolute_difference_as_percent_of_the_mean_size": 16.2, "mean_absolute_difference_in_changes_between_members_as_percent_of_their_mean_size": 15.0}}}, {"quantity": "the classical barrier to capturing an electron, in eV, where the level is in the gap and the curves give one under 2.5", "methods_and_checks": ["DFT, in supercells of 120 to 224 sites, with the screened hybrid HSE06, r²SCAN with 1/ε∞ of exact exchange (DD-r²SCAN), the middle-range hybrid HISS and plain r²SCAN. Each has its own band edges and its own curves, along the line between the two charges' minima. A small v is a vacancy. These missed their lab check: half of 16 in HSE06 were 0.12 to 2.3 eV where the measured activation energy is under 0.09, so a high one doesn't show that the real capture is slow."], "members": [{"member": "(+2/+1)", "note": "Its own record has further notes. HSE06's, DD-r²SCAN's and HISS's rest on an extended curve."}, {"member": "(+1/0)", "note": "Its own record has further notes.", "HSE06": 0.04}]}, {"quantity": "the classical barrier to capturing a hole, in eV, where the level is in the gap and the curves give one under 2.5", "methods_and_checks": ["DFT, in supercells of 120 to 224 sites, with the screened hybrid HSE06, r²SCAN with 1/ε∞ of exact exchange (DD-r²SCAN), the middle-range hybrid HISS and plain r²SCAN. Each has its own band edges and its own curves, along the line between the two charges' minima. A small v is a vacancy. These missed their lab check: half of 16 in HSE06 were 0.12 to 2.3 eV where the measured activation energy is under 0.09, so a high one doesn't show that the real capture is slow."], "members": [{"member": "(+2/+1)", "note": "Its own record has further notes.", "DD-r²SCAN": 0.04, "HISS": 0.09}, {"member": "(+1/0)", "note": "Its own record has further notes. HSE06's and DD-r²SCAN's rest on an extended curve.", "DD-r²SCAN": 0.0, "HISS": 0.04}]}]}